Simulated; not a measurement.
{"formula": "TiCuGa", "space_group": "P6_3/mmc", "property": "magnetic ordering temperature, exchange couplings and magnons", "method": {"name": "r²SCAN linear response, with a classical Monte Carlo", "program": "The DFT code and UppASD 6.0.2"}, "notes": ["The spins are turned slightly, with all the electrons free to relax, and the energy is mapped on E = −Σ J e·e over pairs of unit vectors, so a positive J favours parallel spins.", "The model leaves out anisotropy, which can hold a collinear order against a small gain.", "The Curie–Weiss temperature is much rougher than an ordering temperature, and can have the wrong sign where couplings compete.", "A coupling's neighbours are the number of such pairs that an atom of its first site has, on average.", "The remaining notes are on the crystal's structure and ground state.", "r²SCAN can give a metal moments that are too large, or that the real one lacks, and can choose the wrong order."], "caution": "Some of these results are doubtful; see the notes after them.", "values": {"neel_temperature_K": null, "mean_field_temperature_K": null, "curie_weiss_temperature_K": 115, "model_keeps_the_order": false, "magnon_bandwidth_meV": null, "mean_spins_with_what_they_induce_μB": {"Ti": 0.71}, "chief_couplings": [{"pair": "Ti–Ti", "distance_Å": 2.87, "neighbours": 2, "spins": "parallel", "J_meV": 14.1}, {"pair": "Ti–Ti", "distance_Å": 4.16, "neighbours": 6, "spins": "67% opposed", "J_meV": -2.0}, {"pair": "Ti–Ti", "distance_Å": 5.75, "neighbours": 2, "spins": "parallel", "J_meV": 2.0}, {"pair": "Ti–Ti", "distance_Å": 7.2, "neighbours": 6, "spins": "67% opposed", "J_meV": -0.6}, {"pair": "Ti–Ti", "distance_Å": 7.76, "neighbours": 12, "spins": "67% opposed", "J_meV": 0.37}, {"pair": "Ti–Ti", "distance_Å": 8.62, "neighbours": 2, "spins": "parallel", "J_meV": 2.2}]}, "structure": {"cell": {"a": 4.159, "c": 5.748}, "sites": [["Ti", "2a", 0, 0, 0], ["Cu", "2c", "1/3", "2/3", 0.25], ["Ga", "2d", "1/3", "2/3", 0.75]], "relaxed_in": "r²SCAN", "starting_structure": "a calculated one from the Alexandria database"}, "ground_state": {"method": "r²SCAN", "program": "dft", "energy_above_hull_meV_per_atom": 0, "magnetic_order": "antiferromagnetic"}, "notes_on_the_results": {"notes": ["In this calculation it is a metal.", "All of one atom's couplings add up to: Ti +43.5 meV. In such a sum each counts as positive where it favours this order. The model fades them out between 12 and 24 Å, and each sum is of the faded ones, though the chief couplings are given whole. In the model, parallel spins lie 6.5 meV per spin above this order, with the structure held.", "Cooled in UppASD, the model ends in a spiral or canted state, 0.34 meV per spin below this order. That gain is 1.6% of the cooled state's energy. In that state the Ti–Ti pairs at 4.16 Å that are parallel in this order have a mean cosine of −0.50, and the Ti–Ti pairs at 7.76 Å that are opposed in this order have a mean cosine of +1.00.", "In a classical Monte Carlo (UppASD) the cooled state orders at 88 K, against 168 K in mean field. Since that state isn't the collinear order that was calculated, neither of its temperatures is given as a value. Couplings from small turns may not hold so far from the calculated order, so they suggest only that turning some spins would lower it. Moments this small change their size as they turn, which the model leaves out, so the temperatures may be wrong by a factor of two or more.", "The response is on a k-mesh of 648 points, with a smearing of 0.1 eV.", "A metal's distant couplings converge slowly. In our test on 142 metals of up to 16 atoms, by the force theorem, a k-mesh 1.5 times as fine, with the couplings faded out by 36 Å, changed the mean-field temperature by a median 1%. It changed those stiffnesses and magnon speeds that we would give as values by a median 3%, and one in ten by over 14%, and it reversed the order's stability against small turns in 9 of the metals."]}, "run_times": {"this_property": ["r²SCAN single point (12 atoms, 90 k-points, spin-polarised, light settings): 12 s on 4 vCPUs (AMD EPYC).", "r²SCAN single point with exchange couplings (12 atoms, 648 k-points, spin-polarised): 11 min on 16 vCPUs (Intel Xeon).", "UppASD, classical Heisenberg Monte Carlo temperature scan with the model's ground state and spin waves (4 spins and 2,768 couplings per cell, supercells of some thousands of spins): 7.2 min on 4 vCPUs (AMD EPYC).", "Together these used 3.5 vCPU-hours."]}}